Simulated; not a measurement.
{"formula": "BaPd(PO4)2", "space_group": "C2/m", "property": "point defect", "of": {"defect": "interstitial H"}, "method": {"name": "HSE06 supercell at one k-point, with the atoms held where r²SCAN left them after a search in PBEsol, and corrected for its size", "program": "VASP 6.6.1, with our DFT code for the band gap and the permittivities, and pydefect 0.10.1 for the correction"}, "notes": ["Charges from +1 to −1 were calculated, in a supercell of 96 atoms whose images lie 10.6 Å apart. There, at one mean-value k-point, away from Γ, VASP relaxed twelve defect structures with PBEsol, and then, with r²SCAN, the best at each charge that the defect held. A relaxation stops, often at its first step in the second functional, once it is predicted to gain under 4 meV more in the first or 8 meV in the second, and that gain is counted. One that runs out of steps may have up to 50 meV left. The size correction (after Kumagai and Oba) uses a static permittivity of 7.2 to 12.8 by axis.", "Only its likeliest places were calculated, so a lower one may have been missed. Only the nearest neighbours are listed, so longer bonds may be left out.", "In such a compound of Pd, HSE06's gap may be too wide as well as too narrow, and the levels' depths err with it.", "The remaining notes are on the crystal's structure and ground state.", "In our tests on compounds of Rh, Ir, Pd, Pt or Au with oxygen or a halogen, the gap in r²SCAN was typically 30 to 50% narrower than HSE06's, which may itself be too wide."], "caution": "Some of these results are doubtful; see the notes after them.", "values": {"host_band_gap_eV": 2.6, "stable_charges": [1, 0], "further_charges_may_be_stable": true, "transition_levels": [{"charges": "+1/0", "above_valence_band_eV": 1.68, "below_conduction_band_eV": 0.92}]}, "structure": {"cell": {"a": 7.972, "b": 5.216, "c": 7.779, "beta": 95.59}, "sites": [["Ba", "2a", 0, 0, 0], ["Pd", "2c", 0, 0, 0.5], ["P", "4i", 0.3747, 0, 0.6963], ["O", "4i", 0.2471, 0, 0.5371], ["O", "4i", 0.3152, 0, 0.8753], ["O", "8j", 0.0098, 0.2577, 0.3118]], "relaxed_in": "r²SCAN", "starting_structure": "a calculated one from the Open Quantum Materials Database"}, "ground_state": {"method": "r²SCAN", "program": "our DFT code", "energy_above_hull_meV_per_atom": 2, "magnetic_order": "none"}, "notes_on_the_results": {"notes": ["VASP then ran HSE06 on three of the defect's structures and on the perfect cell, with the atoms held. Those are the states that were stable in r²SCAN or might become so, and the hybrid hasn't tested any other charge. The valence-band top is the perfect cell's highest level, moved by r²SCAN's step from its k-point to the true top, and the gap of 2.6 eV is HSE06's by our DFT code.", "As the Fermi level rises through the gap, the defect's charge goes from +1 to 0. (+1/0) lies 1.68 eV above the valence-band top and 0.92 eV below the conduction-band bottom. No negative state was found to be stable in the gap (but no starting structure put a second electron into the first one's distortion).", "Counting from the valence-band top, the study from r²SCAN's energies, in the same gap, has (+1/0) at 1.51 eV. That study's energy at a charge of 0 isn't plain r²SCAN's, whose self-interaction tends to spread a carrier. The trapped electron's energy is taken from its orbital, as calculated in the same structure without that carrier.", "At a charge of +1, it has 2 O at 1.19 Å. At a charge of 0, with one unpaired electron and 67% of the atoms' spin on one Pd, it has 2 O at 1.17 to 1.21 Å.", "At a charge of 0, HSE06 leaves a force of 0.8 eV/Å, net of any in the perfect cell, on an atom, so that state might gain up to some tenths of an eV by relaxing. With self-interaction taken out, the study in r²SCAN traps an electron 1.09 eV from the conduction-band bottom, at a charge of 0. Methods can differ by half an eV or more on such a carrier, even on one structure."], "on_the_method": {"known_error": "This sort of defect wasn't checked systematically, but donors' levels deeper than 0.1 eV were 0.3 eV from measured ones on average, and anion vacancies' 0.5 eV."}}, "run_times": {"this_property": ["Our DFT code, r²SCAN single point (12 atoms, 64 k-points): 9 s on 4 vCPUs (Intel Xeon).", "Our DFT code, HSE06 single point with band energies (12 atoms, 108 k-points, bands at 9 k-points): 4.3 min on 16 vCPUs (Intel Xeon).", "Our DFT code, r²SCAN single point with band energies (12 atoms, 108 k-points, bands at 4 k-points): 15 s on 4 vCPUs (Intel Xeon).", "Our DFT code, r²SCAN DFPT Γ-point phonons, permittivity and Born charges with their ground state (12 atoms, 96 k-points, further k-points of its own for the field's response): 31 s on 16 vCPUs (Intel Xeon).", "pydefect, finite-size charge corrections, 20 runs: 2 to 4 s each on 4 vCPUs, summing to 54 s.", "Its runs, timed or not, include those on the perfect crystal, and the semilocal search for the defect's structures."]}}